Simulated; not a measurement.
{"material": "amorphous Al₇₄Si₁₉B₇ oxynitride with 44% N", "family": "silicate glasses and oxynitrides", "design": {"base": "Al", "second": "Si", "second_percent": 19, "third": "B", "third_percent": 7, "fourth": null, "fourth_percent": 0, "nitrogen": 44}, "nominal_atomic_percent": {"Al": 32.07, "B": 3.03, "N": 24.93, "O": 31.73, "Si": 8.23}, "method": "One cell of this glass, which learned potentials quenched from the melt and DFT then relaxed. One cell's values scatter about the glass's. Springs kept the hot anions from pairing. So fast a quench leaves more disorder than a real glass has, and the composition may really crystallise or unmix. VASP then calculated the cells in r²SCAN+rVV10 at one k-point, without spin. A cell counts as relaxed if no force is over 0.15 eV/Å. A learned potential proposes how the ions follow a strain or a field, and directions in which it slides are pinned. That can leave one cell's modulus a fifth too high. The moduli are Voigt's averages, an upper bound. Neighbours are counted within 1.32 times the cation's usual distance to its three nearest anions, and their means are over the cations. The mean bond length averages each kind of bond's median. The formation energy is from the elements' crystals and molecules, whose runs had their own cutoff and k-meshes, with no correction. The electrons' responses are plain r²SCAN's. The spectrum is of independent electrons on a finer mesh, with the empty bands raised by HSE06's shift. Tauc's line is fitted where α is 30,000 to 200,000 per cm, and no gap is given where it ends well below the cells' lowest transitions. The index is at 633 nm, from ε∞ in a finite field, with that spectrum's dispersion.", "check_against_measurements": {"summary": "Against measurements on dense films and bulk glasses of oxides and oxynitrides, this method's mean error, and its root-mean-square error in a change, were: density 1% low and 5% (45 cases); Young's modulus 18% low and 21% (29 cases); index 1% high and 3% (34 cases); dielectric constant κ 3% low and 37% (76 cases); Tauc gap 13% low and 23% (31 cases, and 1 with no value). Over amorphous materials of all sorts, they were 1% high and 2% for 50 bond lengths, and 1% high and 13% for 53 coordination numbers. No formation energy or thermal conductivity was compared.", "properties": {"density": {"bar": "met", "least_change_taken_as_resolved": "12%"}, "Young's modulus": {"bar": "missed, with an error in a change of 21% (23% among films), against a bar of 11% and 64% for predicting no change", "least_change_taken_as_resolved": "26%"}, "refractive index": {"bar": "missed, with an error in a change of 4.1% among films, against a bar of 3.5% and 19% for predicting no change", "least_change_taken_as_resolved": "7%"}, "dielectric constant κ": {"bar": "missed, with an error in a change of 37% (45% among films), against a bar of 15% and 90% for predicting no change", "least_change_taken_as_resolved": "45%"}, "Tauc gap": {"bar": "missed, with an error in a change of 23%, against a bar of 9% and 39% for predicting no change", "least_change_taken_as_resolved": "26%"}, "mean bond length": {"bar": "missed, with an error in a change of 2.7% among films, against a bar of 2% and 22% for predicting no change", "least_change_taken_as_resolved": "4%"}, "mean coordination number": {"bar": "missed, with an error in a change of 13% (15% among films), against a bar of 10% and 69% for predicting no change", "least_change_taken_as_resolved": "17%"}}}, "atoms_in_the_cell": {"Al": 32, "B": 3, "N": 25, "O": 31, "Si": 8}, "density_g_per_cm3": 2.985, "mean_coordination": 4.116, "mean_bond_length_angstrom": 1.801, "formation_energy_ev_per_atom": -2.226, "static_dielectric_constant": 8.986, "refractive_index": 1.834, "tauc_gap_ev": 4.977, "electronic_dielectric_constant": 3.285, "hse06_gap_between_levels_at_gamma_ev": 4.265, "failures": ["It gave no elastic constants. They came out unstable, which this method's noise can cause."], "structure_from_the_learned_potential": {"cubic_cell_side_angstrom": 10.321, "positions_angstrom": {"Al": [[3.1, 2.342, 5.625], [5.284, 8.333, 0.157], [7.578, 6.023, 10.085], [5.977, 2.832, 4.338], [1.554, 10.095, 4.266], [1.575, 9.93, 6.926], [9.458, 6.853, 4.413], [1.989, 4.971, 8.668], [7.53, 2.597, 8.871], [2.279, 1.612, 9.05], [4.334, 0.148, 4.993], [8.241, 1.321, 1.173], [9.42, 8.96, 6.708], [3.095, 3.413, 0.76], [5.304, 1.326, 0.097], [7.2, 9.959, 8.969], [4.001, 1.987, 2.625], [4.694, 5.949, 5.069], [6.668, 6.821, 2.476], [0.917, 8.294, 2.337], [10.087, 3.638, 0.021], [10.22, 9.935, 9.651], [0.873, 1.316, 1.619], [6.556, 3.674, 1.574], [7.05, 0.54, 6.332], [8.509, 8.949, 1.217], [4.688, 5.331, 1.874], [9.59, 6.259, 7.48], [9.206, 9.986, 3.988], [3.917, 8.128, 2.837], [4.403, 9.881, 7.919], [10.191, 7.019, 0.09]], "B": [[1.21, 7.539, 8.36], [3.149, 7.454, 6.835], [8.293, 3.002, 5.847]], "N": [[2.345, 8.823, 3.317], [8.444, 10.274, 10.209], [2.393, 2.156, 1.906], [8.057, 4.437, 5.895], [4.75, 3.496, 1.943], [7.845, 6.296, 3.764], [10.087, 7.643, 8.566], [5.427, 9.982, 9.494], [0.111, 8.9, 0.843], [0.655, 4.881, 7.229], [4.854, 6.562, 3.323], [3.968, 2.399, 9.632], [4.496, 1.845, 4.346], [7.341, 3.448, 3.237], [3.111, 6.267, 5.968], [6.27, 3.772, 8.153], [6.472, 8.502, 1.636], [1.787, 6.633, 9.394], [3.762, 7.812, 0.974], [2.599, 0.504, 5.558], [4.387, 8.119, 7.303], [6.443, 5.492, 1.14], [6.959, 2.341, 0.292], [7.858, 0.17, 2.679], [1.894, 8.07, 7.245]], "O": [[6.085, 6.261, 6.664], [9.503, 2.498, 6.199], [3.224, 5.239, 0.871], [0.305, 0.544, 3.188], [1.422, 2.325, 7.631], [9.715, 2.357, 1.216], [5.724, 4.515, 4.919], [0.313, 9.565, 5.437], [1.045, 0.932, 10.137], [5.147, 9.421, 3.752], [8.436, 7.345, 0.504], [7.427, 1.084, 7.953], [9.336, 3.08, 8.714], [9.403, 5.224, 0.068], [6.05, 7.128, 9.295], [8.24, 9.883, 5.532], [10.295, 10.123, 7.846], [5.357, 0.114, 6.437], [4.185, 2.569, 6.952], [2.793, 0.146, 8.213], [1.509, 3.732, 9.932], [9.676, 8.293, 3.357], [3.664, 4.728, 8.36], [7.173, 8.709, 7.652], [5.187, 0.71, 1.805], [9.165, 7.286, 6.106], [0.596, 5.89, 4.629], [1.204, 6.689, 1.565], [8.029, 5.709, 8.239], [2.237, 3.807, 5.216], [7.225, 2.146, 5.546]], "Si": [[0.098, 3.187, 7.386], [5.934, 7.576, 7.702], [1.683, 5.265, 5.641], [4.553, 3.394, 8.264], [2.553, 6.727, 0.578], [6.997, 4.941, 7.18], [6.225, 9.911, 2.545], [7.416, 4.787, 4.263]]}}, "structure_relaxed_by_dft": {"cubic_cell_side_angstrom": 10.304, "positions_angstrom": {"Al": [[3.096, 2.334, 5.609], [5.278, 8.32, 0.16], [7.574, 6.012, 10.074], [5.976, 2.813, 4.338], [1.546, 10.082, 4.267], [1.563, 9.92, 6.916], [9.446, 6.837, 4.387], [1.987, 4.966, 8.658], [7.525, 2.596, 8.862], [2.277, 1.609, 9.039], [4.326, 0.138, 4.99], [8.221, 1.328, 1.194], [9.392, 8.926, 6.716], [3.096, 3.416, 0.765], [5.294, 1.326, 0.099], [7.199, 9.942, 8.966], [3.996, 1.984, 2.622], [4.696, 5.938, 5.063], [6.656, 6.813, 2.464], [0.908, 8.279, 2.324], [10.076, 3.632, 0.03], [10.201, 9.941, 9.644], [0.868, 1.328, 1.627], [6.544, 3.676, 1.578], [7.037, 0.535, 6.333], [8.506, 8.931, 1.235], [4.673, 5.328, 1.869], [9.561, 6.235, 7.446], [9.193, 9.973, 4.003], [3.895, 8.105, 2.837], [4.392, 9.863, 7.906], [10.177, 7.017, 0.076]], "B": [[1.194, 7.538, 8.326], [3.149, 7.438, 6.821], [8.295, 2.984, 5.827]], "N": [[2.33, 8.805, 3.316], [8.428, 10.267, 10.217], [2.395, 2.155, 1.9], [8.056, 4.42, 5.888], [4.736, 3.493, 1.93], [7.835, 6.278, 3.742], [10.051, 7.629, 8.518], [5.418, 9.967, 9.482], [0.127, 8.875, 0.817], [0.654, 4.869, 7.209], [4.848, 6.554, 3.315], [3.962, 2.399, 9.609], [4.494, 1.833, 4.337], [7.335, 3.432, 3.23], [3.109, 6.242, 5.959], [6.258, 3.765, 8.143], [6.47, 8.496, 1.631], [1.763, 6.632, 9.375], [3.748, 7.81, 0.972], [2.597, 0.501, 5.557], [4.388, 8.104, 7.285], [6.422, 5.487, 1.133], [6.943, 2.346, 0.297], [7.845, 0.176, 2.693], [1.89, 8.058, 7.216]], "O": [[6.079, 6.248, 6.642], [9.514, 2.487, 6.173], [3.208, 5.235, 0.865], [0.3, 0.542, 3.181], [1.43, 2.317, 7.619], [9.695, 2.363, 1.224], [5.721, 4.501, 4.907], [0.294, 9.56, 5.429], [1.039, 0.947, 10.128], [5.138, 9.394, 3.753], [8.426, 7.339, 0.505], [7.415, 1.085, 7.951], [9.327, 3.08, 8.694], [9.377, 5.212, 0.067], [6.046, 7.122, 9.281], [8.213, 9.854, 5.533], [10.272, 10.109, 7.839], [5.346, 0.113, 6.435], [4.178, 2.58, 6.931], [2.784, 0.137, 8.209], [1.508, 3.723, 9.909], [9.645, 8.284, 3.337], [3.663, 4.736, 8.35], [7.176, 8.696, 7.643], [5.182, 0.711, 1.805], [9.147, 7.264, 6.074], [0.595, 5.87, 4.605], [1.191, 6.667, 1.568], [8.01, 5.701, 8.226], [2.223, 3.786, 5.19], [7.222, 2.129, 5.535]], "Si": [[0.108, 3.179, 7.37], [5.932, 7.563, 7.686], [1.685, 5.252, 5.621], [4.544, 3.394, 8.25], [2.536, 6.724, 0.573], [6.985, 4.926, 7.164], [6.218, 9.896, 2.553], [7.409, 4.774, 4.251]]}}, "run_times": ["melt and quench on the learned potential PET-MAD-S 1.6 (with VASP's single points, to correct its pressure), 6 runs (97 to 99 atoms): 5,435 to 9,953 s each on 4 vCPUs (AMD EPYC).", "r²SCAN+rVV10 relaxation in VASP, 6 runs (97 to 99 atoms): 179 to 467 s each on 16 vCPUs (AMD EPYC, Intel Xeon).", "r²SCAN response to a field in VASP, 4 runs (97 to 99 atoms): 398 to 755 s each on 16 vCPUs (AMD EPYC, Intel Xeon).", "r²SCAN+rVV10 force constants in VASP, 4 runs (97 to 99 atoms): 322 to 614 s each on 16 vCPUs (AMD EPYC, Intel Xeon).", "r²SCAN+rVV10 elastic constants in VASP, 5 runs (97 to 99 atoms): 405 to 591 s each on 16 vCPUs (AMD EPYC, Intel Xeon).", "HSE06 levels in VASP, 4 runs (97 to 99 atoms): 66 to 97 s each on 16 vCPUs (AMD EPYC, Intel Xeon).", "r²SCAN optical spectrum in VASP, 4 runs (97 to 99 atoms): 244 to 418 s each on 16 vCPUs (AMD EPYC, Intel Xeon).", "r²SCAN+rVV10 elastic constants in VASP, with no result: 566 s on 16 vCPUs (AMD EPYC)."]}